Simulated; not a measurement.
{"formula": "Nb4Fe4Si7", "space_group": "I4/mmm", "property": "magnetic moments under pressure", "method": {"name": "r²SCAN, from cells of slightly less and more volume with the shape and atoms relaxed, at 0 K", "program": "dft", "known_error": "In our tests of r²SCAN on three strongly magnetic metals, the net moment's fall with pressure was within 12% of the measured one in two of them, but three times too small in YFe₂, and in 29 crystals whose d ln m/d ln V was 1 or more, another meta-GGA found no magnetic order in half, and typically differed by a factor of two in the rest."}, "notes": ["The remaining notes are on the crystal's structure and ground state.", "r²SCAN can give a metal moments that are too large, or that the real one lacks, and can choose the wrong order."], "values": {"log_moment_slope_with_log_volume": 3.16, "hydrostatic_bulk_modulus_GPa": 190}, "structure": {"cell": {"a": 12.736, "c": 4.887}, "sites": [["Nb", "8h", 0.366, 0.366, 0], ["Nb", "8i", 0.19, 0, 0], ["Fe", "16k", 0.1491, 0.6491, 0.25], ["Si", "4e", 0, 0, 0.2501], ["Si", "8h", 0.2076, 0.2076, 0], ["Si", "8i", 0.4067, 0, 0], ["Si", "8j", 0.2062, 0.5, 0]], "relaxed_in": "r²SCAN", "starting_structure": "a calculated one from the Materials Project"}, "ground_state": {"method": "r²SCAN", "program": "dft", "energy_above_hull_meV_per_atom": 0, "magnetic_order": "antiferromagnetic"}, "notes_on_the_results": {"notes": ["With 2% less and more volume (steps of 0.02 in ln V), and the shape and atoms relaxed, in the same magnetic order, the pressure changes by +3.94 and −3.68 GPa, which is a bulk modulus of 190 GPa. Each 1% of volume changes a by 0.34% and c by 0.32%.", "The integral of the spin density's size, which is 0.52 μB per atom, changes by −6.94% when squeezed and by +5.71% when stretched, so d ln m/d ln V is 3.16."]}, "run_times": {"this_property": ["r²SCAN relaxation in a fixed cell, 5 runs (30 atoms, 320 k-points, spin-polarised): from 1.8 min (2 steps) to 2.7 min (4 steps) on 16 vCPUs (AMD EPYC), summing to 11 min."]}}